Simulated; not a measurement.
{"formula": "LiTaO3", "space_group": "R3c", "property": "vacancy", "of": {"defect": "Li vacancy", "charge": 0}, "method": {"name": "r²SCAN supercell, relaxed in a fixed cell", "program": "dft", "known_error": "In 25 pure metals the vacancy's energy was 0.3 eV from the measured one on average and up to 1.1 eV off, and five vacancies other than O's in compounds with a gap were 0.2 to 1.1 eV too low; no alloy or metallic compound was checked, and of magnetic compounds only two oxides, whose O vacancies were 0.3 and 0.9 eV too high."}, "notes": ["It is in a supercell of 80 atoms that repeats every 10.3 Å.", "In the compound the chemical potential of Li is at most its element's, and wherever it is lower, the vacancy costs less by as much.", "Only the neutral defect was calculated, though in a crystal with a gap a charged one may cost less.", "The values leave out spin–orbit coupling.", "The remaining notes are on the crystal's structure and ground state.", "In a wide-gap oxide of Ti, V, Nb, Ta, Mo or W, the gap in r²SCAN is typically 0 to 15% below the measured edge of absorption, by our tests.", "With spin–orbit coupling a gap in r²SCAN is usually too narrow, so it needn't be nearer the real one than the gap without."], "caution": "The crystal's structure or ground state is in some doubt; see the notes after the results.", "structure": {"cell": {"a": 5.137, "c": 13.801}, "sites": [["Li", "6a", 0, 0, 0], ["Ta", "6a", 0, 0, 0.2169], ["O", "18b", 0.0472, 0.3437, 0.2857]], "relaxed_in": "r²SCAN", "starting_structure": "a measured one from the Crystallography Open Database"}, "values": {"formation_energy_with_its_atom_put_in_its_element_eV": 5.57, "the_same_with_no_atom_moved_eV": 5.88, "element_as": "bcc Li (space group Im-3m)", "change_of_net_moment_muB": 1.0}, "ground_state": {"method": "r²SCAN", "program": "dft", "energy_above_hull_meV_per_atom": 0, "magnetic_order": "none"}, "notes_on_the_results": {"notes": ["Relaxing moves the nearest atoms: 6 O by 0.10 Å outwards on average.", "The crystal's gap in r²SCAN is 4.36 eV, and the vacancy leaves 1.0 empty states about 0.1 eV above the valence band.", "A learned potential (PET-OMat) gave DFT its first guess, and found no other low minimum by pushing the atoms around this vacancy.", "The remaining notes are on the crystal's structure and ground state.", "Learned potentials relaxed some other structures of this formula and put them higher, and DFT didn't calculate them, so one may still be lower."]}, "run_times": {"this_property": ["The learned potential PET-OMat, relaxations of a supercell with a vacancy (79 atoms, 1 defect position): 68 s on 16 vCPUs (AMD EPYC).", "r²SCAN relaxation in a fixed cell, 3 runs (2×2×2 k-mesh): from 67 s (79 atoms, 6 steps) to 4.3 min (79 atoms, spin-polarised, 6 steps) on 16 vCPUs, summing to 6.6 min.", "r²SCAN single point, 4 runs (79 atoms, spin-polarised): from 34 s to 81 s (both of those: 2×2×2 k-mesh) on 16 vCPUs (AMD EPYC), summing to 3.4 min.", "r²SCAN single point (10 atoms, 200 k-points): 3 s on 4 vCPUs (AMD EPYC).", "Together these used 3.0 vCPU-hours.", "Its runs, timed or not, include those on the perfect crystal, but not any shared ones behind its element's energy."]}}